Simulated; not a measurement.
{"formula": "YPt2B", "space_group": "P6_222", "property": "vacancy", "of": {"defect": "B vacancy", "charge": 0}, "method": {"name": "r²SCAN supercell, relaxed in a fixed cell", "program": "dft", "known_error": "In 25 pure metals the vacancy's energy was 0.3 eV from the measured one on average and up to 1.1 eV off; no alloy or metallic compound was checked, and of magnetic compounds only two oxides, whose O vacancies were 0.3 and 0.9 eV too high."}, "notes": ["It is in a supercell of 48 atoms that repeats every 9.6 Å.", "In the compound the chemical potential of B is at most its element's, and wherever it is lower, the vacancy costs less by as much.", "The values leave out spin–orbit coupling."], "values": {"formation_energy_with_its_atom_put_in_its_element_eV": 1.46, "the_same_with_no_atom_moved_eV": 1.75, "element_as": "α-rhombohedral B (space group R-3m)", "change_of_net_moment_muB": 0.0}, "structure": {"cell": {"a": 5.322, "c": 7.963}, "sites": [["Y", "3c", 0.5, 0, 0], ["Pt", "6i", 0.1525, 0.305, 0], ["B", "3d", 0.5, 0, 0.5]], "relaxed_in": "r²SCAN", "starting_structure": "a calculated one from the Materials Project"}, "ground_state": {"method": "r²SCAN", "program": "dft", "energy_above_hull_meV_per_atom": 0, "magnetic_order": "none"}, "notes_on_the_results": {"notes": ["Relaxing moves the nearest atoms: 4 Pt by 0.12 Å inwards.", "A learned potential (PET-OMat) gave DFT its first guess, and found no other low minimum by pushing the atoms around this vacancy."]}, "run_times": {"this_property": ["The learned potential PET-OMat, relaxations of a supercell with a vacancy (47 atoms, 1 defect position): 28 s on 16 vCPUs (AMD EPYC).", "r²SCAN relaxation in a fixed cell, 2 runs (3×3×3 k-mesh): 31 s (47 atoms, 4 steps) and 33 s (48 atoms, 5 steps) on 16 vCPUs (AMD EPYC).", "r²SCAN single point, 4 runs (47 atoms): from 16 s (3×3×3 k-mesh) to 72 s (192 k-points) on 16 vCPUs (AMD EPYC), summing to 2.8 min.", "r²SCAN single point, 2 runs (12 atoms): 15 s (108 k-points) and 58 s (768 k-points) on 4 vCPUs (AMD EPYC).", "Together these used 75 vCPU-minutes.", "Its runs, timed or not, include those on the perfect crystal, but not any shared ones behind its element's energy."]}}